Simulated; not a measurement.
{"formula": "Hf4CoRh3", "space_group": "I4/mmm", "property": "orbital make-up of the electronic states", "method": {"name": "r²SCAN, with Löwdin's projections of the states", "program": "our DFT code", "known_error": "In our tests on 61 crystals, our DFT code and VASP agreed within 0.05 eV on a centre and 1 point on a share nine times in ten, but another choice of orbitals often changes a share by 10 to 60% of itself, and typically moves a centre by 0.1 eV, or by 0.3 for an early metal's d and 0.7 for a metal's p."}, "notes": ["Our DFT code projects the states on free atoms' orbitals, made orthogonal by Löwdin's method, and our own script averages over energy, so counts and shares are approximate.", "A shell's centre is the mean energy of the middle 80% of its filled states, over all its element's atoms, and its marks are the means around their 10% and 90% points. Its count includes its share of the bonds, so a formally empty shell has one too.", "Energies are from the Fermi level, and states are counted down to −12 eV, or −17 for Hf 5d. A shell may have gaps between its marks, so its centre is a mean and needn't be a level. Weight in a distant band can pull a mark far out, and the centre too.", "Densities of states are of both spins, and are converged to about 5%, except beside narrow peaks and in dips. Those at the Fermi level are averaged over about 0.1 eV, so beside a steep edge they take in its tail.", "The rest of the states lies in shells that aren't named, such as most elements' outer s, or in no orbital, as between the atoms. Most metals' empty p shells aren't projected on, so their neighbours' counts and shares take in part of that weight.", "These states are calculated without spin–orbit coupling, which would split Hf 5d.", "The remaining notes are on the crystal's structure and ground state.", "r²SCAN puts the magnetic metals Cr, Fe and Co too low in energy beside many of their compounds, so one that has been made can seem unstable, most of all where that element is among its competing phases.", "r²SCAN can give a metal moments that are too large, or that the real one lacks, and can choose the wrong order."], "caution": "The crystal's structure or ground state is in some doubt; see the notes after the results.", "values": {"filled_shells": {"Hf 5d": {"electrons_per_atom": 2.9, "centre_eV": -3.07, "lower_mark_eV": -5.0, "upper_mark_eV": -0.6}, "Co 3d": {"electrons_per_atom": 7.7, "centre_eV": -2.57, "lower_mark_eV": -4.2, "upper_mark_eV": -1.4}, "Rh 4d": {"electrons_per_atom": 8.3, "centre_eV": -3.48, "lower_mark_eV": -4.8, "upper_mark_eV": -1.8}}, "states_at_the_fermi_level_per_eV_per_atom": 0.72, "mean_states_per_eV_per_atom_in_ranges_from_the_fermi_level": {"−1.5 to 0 eV": 0.49, "−0.3 to 0 eV": 0.62, "0 to 0.3 eV": 0.74, "0 to 1.5 eV": 0.98}, "shares_at_the_fermi_level_percent": {"Hf 5d": 45, "Rh 4d": 34, "Co 3d": 4, "the rest": 17}, "states_at_the_fermi_level_per_eV_per_atom_of_its_element": {"Hf 5d": 0.64, "Co 3d": 0.25, "Rh 4d": 0.65}}, "structure": {"cell": {"a": 4.606, "c": 12.803}, "sites": [["Hf", "8g", 0, 0.5, 0.1236], ["Co", "2a", 0, 0, 0], ["Rh", "2b", 0, 0, 0.5], ["Rh", "4e", 0, 0, 0.2451]], "relaxed_in": "r²SCAN", "starting_structure": "a calculated one from the Alexandria database"}, "ground_state": {"method": "r²SCAN", "program": "our DFT code", "energy_above_hull_meV_per_atom": 55, "magnetic_order": "antiferromagnetic"}, "notes_on_the_results": {"notes": ["Within 1.5 eV of the Fermi level the density of states, per eV and atom and averaged over about 0.1 eV, is highest (1.23) at +1.05 eV. Within 1.5 eV of the Fermi level it is lowest (0.34) at −1.25 eV.", "The remaining notes are on the crystal's structure and ground state.", "Against the structure on which the magnetic orders were first compared, the lowest one's relaxation strains the crystal by up to 3.5% and shifts atoms by up to 0.06 Å."]}, "run_times": {"this_property": ["Our DFT code, r²SCAN single point with density of states (16 atoms, 256 k-points, 1,800-point k-mesh for the density of states, spin-polarised): 3.4 min on 16 vCPUs (AMD EPYC)."]}}